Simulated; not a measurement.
{"formula": "Na2TiF6", "space_group": "P321", "property": "infrared spectrum", "method": {"name": "r²SCAN, from the harmonic vibrations at Γ and the Born charges", "program": "dft", "known_error": "In our tests of r²SCAN on 200 measured infrared and Raman lines of 41 crystals, half of the frequencies were within 1.6% and nine in ten within 7%, soft ones worst, but no intensity was compared with a measurement."}, "notes": ["By symmetry, the optical modes are 12A1, seen in Raman spectra alone; 14A2, seen in infrared spectra alone; and 26E, seen in both Raman and infrared spectra.", "Only a few kinds of bond are examined in naming a mode's motion, so it may also stretch others.", "The lines are at their harmonic, transverse frequencies. Stability away from Γ wasn't calculated. Intensities are areas, averaged over directions and for a mole of the formula as it's written. A relative one has the largest as 100, and is null where symmetry forbids the line. Brackets give the direction of the field that is absorbed. Only the main shares of the kinetic energy are given.", "The remaining notes are on the crystal's structure and ground state.", "The gap of a halide in r²SCAN is typically 25 to 35% too narrow, by our tests."], "values": {"infrared_active_lines": 40, "strongest_line_cm-1": 554, "its_intensity_km_per_mol": 1320, "total_intensity_km_per_mol": 2727, "highest_polar_longitudinal_frequency_cm-1": 679, "lines": [{"frequency_cm-1": 51, "symmetry": "A2 (∥ c)", "relative_intensity": 0, "raman_active": false, "kinetic_energy": "F 79%, Ti 20%", "motion": "shifts TiF₆ groups"}, {"frequency_cm-1": 57, "symmetry": "A1", "relative_intensity": null, "raman_active": true, "kinetic_energy": "F 80%, Ti 20%", "motion": "shifts TiF₆ groups"}, {"frequency_cm-1": 66, "symmetry": "E (⊥ c)", "relative_intensity": 0, "raman_active": true, "kinetic_energy": "F 75%"}, {"frequency_cm-1": 76, "symmetry": "E (⊥ c)", "relative_intensity": 0, "raman_active": true, "kinetic_energy": "F 73%, Ti 15%"}, {"frequency_cm-1": 85, "symmetry": "A2 (∥ c)", "relative_intensity": 2, "raman_active": false, "kinetic_energy": "F 70%, Na 26%", "motion": "turns TiF₆ groups"}, {"frequency_cm-1": 97, "symmetry": "E (⊥ c)", "relative_intensity": 0, "raman_active": true, "kinetic_energy": "F 76%"}, {"frequency_cm-1": 107, "symmetry": "A2 (∥ c)", "relative_intensity": 0, "raman_active": false, "kinetic_energy": "F 56%, Na 36%"}, {"frequency_cm-1": 107, "symmetry": "E (⊥ c)", "relative_intensity": 0, "raman_active": true, "kinetic_energy": "F 76%, Ti 19%"}, {"frequency_cm-1": 112, "symmetry": "A1", "relative_intensity": null, "raman_active": true, "kinetic_energy": "F 57%, Na 40%"}, {"frequency_cm-1": 116, "symmetry": "E (⊥ c)", "relative_intensity": 0, "raman_active": true, "kinetic_energy": "F 86%", "motion": "turns TiF₆ groups"}, {"frequency_cm-1": 134, "symmetry": "A2 (∥ c)", "relative_intensity": 0, "raman_active": false, "kinetic_energy": "Na 51%, F 45%"}, {"frequency_cm-1": 154, "symmetry": "E (⊥ c)", "relative_intensity": 1, "raman_active": true, "kinetic_energy": "F 57%, Na 42%"}, {"frequency_cm-1": 156, "symmetry": "A1", "relative_intensity": null, "raman_active": true, "kinetic_energy": "F 87%"}, {"frequency_cm-1": 163, "symmetry": "E (⊥ c)", "relative_intensity": 0, "raman_active": true, "kinetic_energy": "Na 61%, F 39%"}, {"frequency_cm-1": 171, "symmetry": "E (⊥ c)", "relative_intensity": 5, "raman_active": true, "kinetic_energy": "Na 62%, F 37%"}, {"frequency_cm-1": 176, "symmetry": "E (⊥ c)", "relative_intensity": 4, "raman_active": true, "kinetic_energy": "Na 57%, F 42%"}, {"frequency_cm-1": 187, "symmetry": "E (⊥ c)", "relative_intensity": 0, "raman_active": true, "kinetic_energy": "Na 60%, F 38%"}, {"frequency_cm-1": 191, "symmetry": "A1", "relative_intensity": null, "raman_active": true, "kinetic_energy": "F 61%, Na 36%"}, {"frequency_cm-1": 194, "symmetry": "A2 (∥ c)", "relative_intensity": 0, "raman_active": false, "kinetic_energy": "Na 50%, F 49%"}, {"frequency_cm-1": 205, "symmetry": "E (⊥ c)", "relative_intensity": 1, "raman_active": true, "kinetic_energy": "F 52%, Na 44%"}, {"frequency_cm-1": 212, "symmetry": "A1", "relative_intensity": null, "raman_active": true, "kinetic_energy": "F 69%, Na 30%", "motion": "bends TiF₆ groups"}, {"frequency_cm-1": 214, "symmetry": "E (⊥ c)", "relative_intensity": 0, "raman_active": true, "kinetic_energy": "Na 54%, F 45%"}, {"frequency_cm-1": 221, "symmetry": "A2 (∥ c)", "relative_intensity": 2, "raman_active": false, "kinetic_energy": "Na 53%, F 44%"}, {"frequency_cm-1": 223, "symmetry": "E (⊥ c)", "relative_intensity": 2, "raman_active": true, "kinetic_energy": "F 56%, Na 40%"}, {"frequency_cm-1": 227, "symmetry": "A2 (∥ c)", "relative_intensity": 0, "raman_active": false, "kinetic_energy": "Na 69%, F 29%"}, {"frequency_cm-1": 242, "symmetry": "E (⊥ c)", "relative_intensity": 10, "raman_active": true, "kinetic_energy": "Na 54%, F 40%"}, {"frequency_cm-1": 246, "symmetry": "A1", "relative_intensity": null, "raman_active": true, "kinetic_energy": "Na 73%, F 27%"}, {"frequency_cm-1": 253, "symmetry": "A2 (∥ c)", "relative_intensity": 0, "raman_active": false, "kinetic_energy": "F 50%, Na 43%"}, {"frequency_cm-1": 267, "symmetry": "A2 (∥ c)", "relative_intensity": 4, "raman_active": false, "kinetic_energy": "F 71%, Ti 27%", "motion": "bends TiF₆ groups"}, {"frequency_cm-1": 270, "symmetry": "E (⊥ c)", "relative_intensity": 3, "raman_active": true, "kinetic_energy": "F 85%", "motion": "bends TiF₆ groups"}, {"frequency_cm-1": 275, "symmetry": "A1", "relative_intensity": null, "raman_active": true, "kinetic_energy": "F 76%, Ti 23%", "motion": "bends TiF₆ groups"}, {"frequency_cm-1": 276, "symmetry": "E (⊥ c)", "relative_intensity": 0, "raman_active": true, "kinetic_energy": "F 80%", "motion": "bends TiF₆ groups"}, {"frequency_cm-1": 284, "symmetry": "A2 (∥ c)", "relative_intensity": 2, "raman_active": false, "kinetic_energy": "F 58%, Na 27%, Ti 16%", "motion": "bends TiF₆ groups"}, {"frequency_cm-1": 288, "symmetry": "E (⊥ c)", "relative_intensity": 0, "raman_active": true, "kinetic_energy": "F 81%", "motion": "bends TiF₆ groups"}, {"frequency_cm-1": 316, "symmetry": "A2 (∥ c)", "relative_intensity": 0, "raman_active": false, "kinetic_energy": "F 81%, Na 18%", "motion": "bends TiF₆ groups"}, {"frequency_cm-1": 316, "symmetry": "A1", "relative_intensity": null, "raman_active": true, "kinetic_energy": "F 89%", "motion": "bends TiF₆ groups"}, {"frequency_cm-1": 321, "symmetry": "E (⊥ c)", "relative_intensity": 4, "raman_active": true, "kinetic_energy": "F 84%", "motion": "bends TiF₆ groups"}, {"frequency_cm-1": 324, "symmetry": "A1", "relative_intensity": null, "raman_active": true, "kinetic_energy": "F 98%", "motion": "bends TiF₆ groups"}, {"frequency_cm-1": 335, "symmetry": "E (⊥ c)", "relative_intensity": 2, "raman_active": true, "kinetic_energy": "F 87%", "motion": "bends TiF₆ groups"}, {"frequency_cm-1": 359, "symmetry": "E (⊥ c)", "relative_intensity": 2, "raman_active": true, "kinetic_energy": "F 78%", "motion": "bends TiF₆ groups"}, {"frequency_cm-1": 471, "symmetry": "E (⊥ c)", "relative_intensity": 0, "raman_active": true, "kinetic_energy": "F 99%", "motion": "stretches Ti–F antisymmetrically"}, {"frequency_cm-1": 475, "symmetry": "E (⊥ c)", "relative_intensity": 0, "raman_active": true, "kinetic_energy": "F 100%", "motion": "stretches Ti–F antisymmetrically"}, {"frequency_cm-1": 482, "symmetry": "E (⊥ c)", "relative_intensity": 2, "raman_active": true, "kinetic_energy": "F 99%", "motion": "stretches Ti–F antisymmetrically"}, {"frequency_cm-1": 542, "symmetry": "A1", "relative_intensity": null, "raman_active": true, "kinetic_energy": "F 57%, Ti 42%", "motion": "stretches Ti–F antisymmetrically"}, {"frequency_cm-1": 547, "symmetry": "A2 (∥ c)", "relative_intensity": 51, "raman_active": false, "kinetic_energy": "F 58%, Ti 42%", "motion": "stretches Ti–F antisymmetrically"}, {"frequency_cm-1": 554, "symmetry": "E (⊥ c)", "relative_intensity": 100, "raman_active": true, "kinetic_energy": "F 56%, Ti 44%", "motion": "stretches Ti–F antisymmetrically"}, {"frequency_cm-1": 573, "symmetry": "A2 (∥ c)", "relative_intensity": 0, "raman_active": false, "kinetic_energy": "F 55%, Ti 44%", "motion": "stretches Ti–F antisymmetrically"}, {"frequency_cm-1": 599, "symmetry": "A1", "relative_intensity": null, "raman_active": true, "kinetic_energy": "F 100%", "motion": "stretches Ti–F symmetrically"}, {"frequency_cm-1": 602, "symmetry": "A2 (∥ c)", "relative_intensity": 0, "raman_active": false, "kinetic_energy": "F 99%", "motion": "stretches Ti–F symmetrically"}, {"frequency_cm-1": 611, "symmetry": "A1", "relative_intensity": null, "raman_active": true, "kinetic_energy": "F 99%", "motion": "stretches Ti–F symmetrically"}, {"frequency_cm-1": 626, "symmetry": "E (⊥ c)", "relative_intensity": 0, "raman_active": true, "kinetic_energy": "F 52%, Ti 47%", "motion": "stretches Ti–F antisymmetrically"}, {"frequency_cm-1": 634, "symmetry": "E (⊥ c)", "relative_intensity": 0, "raman_active": true, "kinetic_energy": "F 54%, Ti 45%", "motion": "stretches Ti–F antisymmetrically"}]}, "structure": {"cell": {"a": 9.163, "c": 5.076}, "sites": [["Na", "3e", 0.3724, 0, 0], ["Na", "3f", 0.708, 0, 0.5], ["Ti", "1a", 0, 0, 0], ["Ti", "2d", "1/3", "2/3", 0.5001], ["F", "6g", 0.0837, 0.1933, 0.7898], ["F", "6g", 0.1407, 0.5904, 0.7108], ["F", "6g", 0.2252, 0.4728, 0.2897]], "relaxed_in": "r²SCAN", "starting_structure": "a calculated one from the Materials Project"}, "ground_state": {"method": "r²SCAN", "program": "dft", "energy_above_hull_meV_per_atom": 0, "magnetic_order": "none"}, "notes_on_the_results": {"notes": ["The Born charges, as means over directions and each element's atoms, are 1.11 for Na, 4.17 for Ti and −1.06 for F. A line's dipole needn't follow from the mean Born charges, since their principal values run from −1.88 to −0.61 for F."]}, "run_times": {"this_property": ["r²SCAN DFPT Γ-point phonons, permittivity and Born charges with their ground state (27 atoms, 36 k-points, further k-points of its own for the field's response): 71 s on 16 vCPUs (AMD EPYC)."]}}